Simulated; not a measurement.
{"material": "amorphous Hf₈₀Lu₁₂Ti₈ oxide", "nominal_atomic_percent": {"Hf": 27.21, "Lu": 4.08, "O": 65.99, "Ti": 2.72}, "how_its_cells_were_made": "The learned potential PET-MAD-S 1.6 cooled 6 melts of about 100 atoms (starting temperature 4100 to 4500 K) at 91 to 290 K/ps, with its pressure corrected to DFT's, to 45% of their starting temperature, and then to 300 K in a few ps. VASP, in r²SCAN+rVV10 without spin, then relaxed each glass's atoms and volume at 0 K. Springs kept the hot anions from pairing. So fast a quench leaves more disorder than a real glass has, and the composition may really crystallise or unmix.", "cell": "Number 1 of 5. One cell's values scatter about the glass's.", "atoms_in_the_cell": {"Hf": 27, "Lu": 4, "O": 66, "Ti": 3}, "structure": {"method": "A learned potential's quench, last relaxed in r²SCAN+rVV10 by our DFT code.", "cubic_cell_side_angstrom": 10.856, "positions_angstrom": {"Hf": [[9.0, 4.98, 10.73], [8.0, 8.16, 10.74], [1.57, 0.41, 0.63], [4.3, 2.7, 10.84], [4.24, 0.56, 2.63], [5.26, 7.47, 6.36], [8.15, 10.03, 7.94], [7.18, 2.41, 8.26], [7.03, 4.28, 5.75], [3.33, 8.89, 9.4], [1.96, 2.96, 3.08], [4.26, 5.61, 3.69], [6.47, 0.41, 0.19], [7.2, 0.53, 4.87], [7.1, 3.12, 2.66], [9.43, 0.18, 2.41], [0.81, 9.37, 7.43], [10.12, 1.56, 5.72], [9.88, 4.97, 3.42], [1.45, 9.96, 3.74], [3.73, 4.62, 8.29], [2.97, 7.91, 1.61], [1.66, 4.95, 0.57], [1.96, 1.53, 7.97], [0.65, 6.28, 8.33], [6.28, 8.74, 3.06], [10.61, 7.92, 1.66]], "Lu": [[5.42, 6.09, 0.74], [4.57, 2.38, 5.78], [9.79, 2.02, 10.35], [1.52, 7.0, 5.21]], "O": [[9.65, 6.81, 2.94], [9.52, 5.67, 8.58], [8.01, 7.97, 8.55], [1.91, 5.54, 6.94], [2.11, 5.22, 9.44], [1.34, 7.9, 3.16], [2.53, 4.57, 4.26], [3.58, 0.76, 6.79], [2.61, 3.21, 1.13], [10.7, 1.41, 1.33], [3.21, 5.72, 1.77], [6.26, 7.57, 4.61], [4.14, 7.64, 10.76], [6.25, 0.95, 6.88], [5.62, 10.14, 1.57], [9.97, 9.57, 8.39], [0.54, 2.74, 4.54], [3.28, 9.6, 2.84], [1.26, 6.95, 0.73], [3.76, 2.22, 3.8], [7.89, 9.97, 3.49], [3.95, 8.79, 7.3], [8.61, 4.13, 1.64], [4.84, 10.32, 9.21], [5.72, 3.58, 7.42], [9.09, 9.29, 1.13], [6.93, 7.64, 1.43], [0.05, 5.28, 5.1], [5.91, 1.89, 9.82], [1.64, 7.92, 8.79], [5.43, 10.63, 4.17], [8.13, 1.17, 1.01], [3.29, 2.61, 9.14], [8.51, 0.99, 8.83], [10.76, 4.12, 10.58], [2.05, 0.9, 2.69], [3.57, 0.84, 0.61], [8.21, 3.52, 9.62], [2.15, 10.42, 8.59], [0.36, 2.96, 7.1], [7.17, 6.07, 6.65], [10.62, 0.18, 4.17], [8.34, 2.88, 6.56], [7.22, 6.09, 10.15], [0.4, 9.88, 1.95], [5.18, 4.64, 5.15], [8.57, 1.66, 3.7], [8.08, 4.43, 4.09], [0.6, 4.42, 2.3], [4.75, 6.24, 7.88], [0.57, 0.5, 6.76], [6.4, 2.45, 4.54], [4.7, 7.38, 2.57], [0.12, 7.47, 6.82], [2.28, 9.4, 0.25], [8.71, 0.08, 6.16], [9.63, 6.94, 0.1], [3.69, 6.97, 5.12], [5.76, 4.65, 2.39], [6.4, 9.26, 6.87], [7.33, 9.87, 9.94], [4.65, 4.57, 10.21], [2.87, 3.27, 6.75], [0.89, 1.37, 9.79], [5.64, 1.98, 1.65], [1.61, 9.16, 5.54]], "Ti": [[1.29, 4.01, 5.91], [7.83, 6.26, 8.33], [4.9, 10.42, 7.42]]}}, "density": {"method": "The volume that VASP's r²SCAN+rVV10 gave after the learned potential's quench.", "known_error": "It was 4% from the measured density (root mean square) in 45 oxide glasses and dense films.", "g_per_cm3": 8.72}, "thermal_conductivity": {"method": "Calculated by the harmonic theory of Allen and Feldman, in r²SCAN+rVV10 without spin, by our plane-wave PAW DFT code. That relaxed the cell's atoms again at its volume, to 0.003 eV/Å, and found its force constants by perturbation theory, at 500 eV and Γ. They were interpolated to 4×4×4 wavevectors, with the long-ranged forces of the Born charges. A mode's diffusivity sums its couplings to the others by the heat flux, and we gave that sum's delta function a Gaussian's standard deviation of 1.1 meV, which is four spacings of the lower half of the modes. The modes have Bose–Einstein statistics, and the structure is frozen at every temperature. Anharmonicity, the long free paths of sound waves, any electrons' heat and a film's interfaces are left out.", "known_error": "It usually reads low, and it failed its check on films. For about 55 bulk oxide glasses at room temperature, it gave a median 0.8 of the measured value, and 0.65 to 1.1 for eight in ten. About a quarter of those were measured as diffusivities, which we multiplied by our own heat capacities. For 19 oxide and nitride films the median was 0.8 too, but that range was 0.5 to 1.6, and it predicted the changes between one laboratory's films no better than assuming none. In–Zn and In–Ga–Zn oxides read 0.45 to 0.75, and no oxide of Hf or Zr could be checked. Other temperatures are nearly unchecked, and the cold values can be much lower still, as Si₃N₄'s was at 100 K.", "at_300_k_w_per_m_k": 0.772, "along_x_y_and_z_at_300_k_w_per_m_k": [0.723, 0.839, 0.753], "by_temperature_w_per_m_k": {"100 K": 0.379, "150 K": 0.523, "200 K": 0.634, "250 K": 0.714, "300 K": 0.772, "400 K": 0.845, "500 K": 0.885, "600 K": 0.91}}, "dielectric_response": {"method": "Perturbation theory in r²SCAN+rVV10 by our DFT code, on a shifted 2×2×2 mesh, with the ions' part from the harmonic modes at Γ. One soft mode can dominate that part in a cell.", "known_error": "These weren't themselves checked against measurements. In 356 oxide cells both constants were a median 2% above those of a method in VASP, whose static constant erred by about 25% against measured oxides. That one was 1.6 to 1.8 times too high for five of nine films with much La or Zr, and only 0.4 to 0.6 of the four highest measured constants, those of Nb₂O₅, SrTa₂O₆, LaLuO₃ and a bismuth borate.", "electronic_dielectric_constant": 4.28, "static_dielectric_constant": 17.9, "mean_born_charges_e": {"Hf": 5.01, "Lu": 3.75, "O": -2.48, "Ti": 4.42}}, "notes_on_the_results": {"remarks": ["1 of the 6 melts showed Bragg peaks at first, and ended amorphous only when cooled again, faster.", "One melt gave no relaxation. The relaxation stalled."]}, "run_times": ["r²SCAN+rVV10 relaxation, perturbation theory with a field and Allen–Feldman sums in our DFT code (100 atoms): 731 s on 16 vCPUs (AMD EPYC)."]}